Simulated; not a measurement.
{"formula": "SrPdSi", "space_group": "P2_13", "property": "Seebeck coefficient against doping and temperature", "of": {"carriers": "electrons"}, "method": {"name": "Boltzmann equation at a constant relaxation time, on r²SCAN's bands with spin–orbit coupling", "program": "The DFT code and BoltzTraP2 26.3.1", "known_error": "In our tests on six undoped semimetals at 300 K, it had the wrong sign in four, and missed the measured coefficients by 9 to 177 μV/K. In later tests with the DFT code on ScAs and WSi₂, whose bands overlap by over 1 eV, it had the right signs, and missed their small coefficients by up to 7 μV/K. Our only test on a doped crystal whose bands overlap by over 0.1 eV in r²SCAN was Cu₃SbSe₄, which is really a semiconductor, and there it missed measured coefficients by up to 340 μV/K."}, "notes": ["Each mass is that of one parabolic band with as many electrons and the same conductivity or Seebeck coefficient. Those are of the electrons alone, and count the undoped crystal's own among them.", "While one sign of carrier conducts, the coefficient depends on how the relaxation time changes with energy, and not on its length. The second set of values has scattering in proportion to the density of states, which in doped crystals missed measurements by more, nearly always falling short, and sometimes had the wrong sign. Among undoped semimetals it had the measured sign in CoSi, NbP, NbAs, TaAs and ScAs, but on r²SCAN's bands not in Fe₂VAl.", "Doping only moves the Fermi level in the static crystal's bands, which is crude at 10²¹ per cm³. Phonon drag and polarons are left out, and whether the crystal can be so doped or so heated isn't calculated."], "caution": "Some of these results are doubtful; see the notes after them.", "structure": {"cell": {"a": 6.527}, "sites": [["Sr", "4a", 0.1196, 0.1196, 0.1196], ["Pd", "4a", 0.8404, 0.8404, 0.8404], ["Si", "4a", 0.4117, 0.4117, 0.4117]], "relaxed_in": "r²SCAN", "starting_structure": "a calculated one from the Materials Project"}, "values": {"net_doping_per_cm3": [1e+18, 1e+19, 1e+20, 1e+21], "seebeck_coefficient_microvolt_per_K": {"300 K": [9, 9, 9, 9], "600 K": [19, 19, 19, 18], "900 K": [28, 28, 28, 26]}, "seebeck_coefficient_with_scattering_by_density_of_states_microvolt_per_K": {"300 K": [4, 4, 4, 9], "600 K": [8, 8, 9, 18], "900 K": [13, 13, 14, 27]}, "conductivity_over_relaxation_time_1e18_per_ohm_m_s": {"300 K": [130, 130, 130, 110], "600 K": [130, 130, 130, 110], "900 K": [130, 130, 130, 120]}, "undoped_seebeck_coefficient_microvolt_per_K": {"300 K": 9, "600 K": 19, "900 K": 28}, "undoped_seebeck_coefficient_with_scattering_by_density_of_states_microvolt_per_K": {"300 K": 4, "600 K": 8, "900 K": 13}, "undoped_conductivity_over_relaxation_time_1e18_per_ohm_m_s": {"300 K": 130, "600 K": 130, "900 K": 130}, "undoped_carriers_of_each_sign_per_cm3": {"300 K": 1.2e+21, "600 K": 1.2e+21, "900 K": 1.3e+21}, "fermi_level_above_the_conduction_band_bottom_eV": {"300 K": [0.44, 0.44, 0.45, 0.56], "600 K": [0.44, 0.44, 0.46, 0.56], "900 K": [0.45, 0.45, 0.46, 0.56]}, "conductivity_mass_in_electron_masses": {"300 K": [0.72, 0.72, 0.73, 0.85], "600 K": [0.75, 0.75, 0.76, 0.88], "900 K": [0.79, 0.79, 0.8, 0.93]}, "seebeck_mass_in_electron_masses": {"300 K": [0.49, 0.49, 0.49, 0.44], "600 K": [0.5, 0.5, 0.49, 0.46], "900 K": [0.51, 0.51, 0.51, 0.49]}, "overlap_of_these_bands_eV": 1.06}, "ground_state": {"method": "r²SCAN", "program": "dft", "energy_above_hull_meV_per_atom": 0, "magnetic_order": "none"}, "notes_on_the_results": {"notes": ["The undoped crystal's own electrons and holes change the coefficient by 10 μV/K or more up to 10²¹ per cm³ at 300 K, up to 10²¹ at 600 K and up to 10²¹ at 900 K, and the second set's often at heavier doping and lower temperature too. Those values, of which some even have their sign reversed, hang on the overlap, and on giving electrons and holes the same relaxation time. HSE06 gives these bands no gap.", "The bands have an overlap of 1.06 eV, against an overlap of 1.04 eV without spin–orbit coupling. A narrow gap or an overlap can change much with the method, and these results with it.", "Within 0.3 eV of their bottom, the conduction bands have minima at a point near k = (0.08, 0.08, 0.07) (one valley, with one spin) and at a point near k = (0.08, 0.08, 0.08) (8 valleys, with one spin). Here k is in the reciprocal axes of the conventional cell. Valleys with a barrier of under 15 meV between them count as one. Where the coupling parts the spins, a valley that is named for a point may lie beside it.", "BoltzTraP2 interpolated the bands from 573 k-points that symmetry leaves distinct, and misses further points in and around the overlap by about 3 meV.", "If the real crystal has a gap, even HSE06 may leave it too narrow or closed, since the structure was relaxed without one, which can move the bonds that set it.", "The undoped values hang on the overlap, and the coefficient above all on the assumption that electrons and holes have the same relaxation time.", "No doping that was calculated gives the coefficient the carriers' own sign, so they have no power factor.", "The remaining notes are on the crystal's structure and ground state.", "Learned potentials relaxed some other structures of this formula and put them higher, and DFT didn't calculate them, so one may still be lower."]}, "run_times": {"this_property": ["r²SCAN+SOC single point with band energies, 4 runs (12 atoms, 250 k-points): from 27 s (bands at 15 k-points) to 2.3 min (bands at 248 k-points) on 16 vCPUs (AMD EPYC), summing to 5.9 min.", "BoltzTraP2, band interpolation and Boltzmann transport (12 atoms, 24 bands, 573 irreducible k-points): 13 s on 4 vCPUs (Intel Xeon).", "BoltzTraP2, band interpolation and search for valleys (12 atoms, 24 bands, 573 irreducible k-points): 11 s on 4 vCPUs (Intel Xeon).", "Together these used 96 vCPU-minutes."]}}